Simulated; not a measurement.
{"material": "amorphous Ta₀.₉Nb₀.₁O₂.₁₄N₀.₂₄ on monolayer WSe₂", "family": "amorphous insulators on monolayer channels", "design": {"channel": "WSe2", "host": "Ta", "guest": "Nb", "share": 0.1, "nitrogen": 0.1}, "what": "one cell of amorphous Ta₀.₉Nb₀.₁O₂.₁₄N₀.₂₄", "formula": "Nb3Ta26N7O62", "method": "Quenched from the melt with the learned potential PET-MAD, which also gave the vibrations, and relaxed with its cell in r²SCAN (our DFT code). The gap with vibrations is from one snapshot, so its difference from the gap at rest is noisy. A gap is at Γ. It passes over one filled level for every 20 anions, and up to as many empty ones that are spread over fewer than ten atoms. The optical permittivity is from r²SCAN in VASP.", "check_against_measurements": {"summary": "This method failed its check, against 20 barriers for holes by photoemission on MoS₂ and WS₂ of one or more layers. A change of insulator was 1.31 eV off (root mean square), where 0.5 was allowed and predicting no change gives 1.28. The values were 1.0 eV off, and the worst, one each of TiO₂ and ZnO, 2.5 eV. Three changes of channel on silica were 0.95 eV off, against 0.57. Six conduction edges by internal photoemission were from 0.4 eV too low to 1.4 eV too high. These figures are from before hydrogen was tethered to the anions in the melt. The channel's gap, which the barrier for electrons subtracts, is unchecked, as are the density, the permittivity and the bonds.", "properties": {}}, "caveats": ["By our own rule, a cell is partly crystallised if its cations' strongest Bragg peak is over half a perfect crystal's. Glassy ones have 0.15 to 0.4 of it, and some lie between.", "The hybrid's gaps of these glasses can miss those of real films by about 2 eV either way. Silica's is 9.9 eV against a measured 8.9 (Afanas'ev and Stesmans, 2000)."], "quench_ps": 14.1, "partly_crystallised": false, "density_g_cm3": 6.513, "optical_permittivity_zz": 4.351, "gap_ev": {"r2scan": 3.379, "hse06": 4.294, "dielectric_dependent_pbe0": 4.881, "dielectric_dependent_pbe0_with_vibrations": 4.596}, "cations": {"Nb": {"anions_around": 5.667, "median_bond_angstrom": 1.962}, "Ta": {"anions_around": 5.423, "median_bond_angstrom": 1.952}}, "largest_force_left_ev_angstrom": 0.022, "structure_from_learned_potential": {"lattice_angstrom": [[11.512, 0.0, 0.0], [0.0, 11.512, 0.0], [0.0, 0.0, 11.512]], "sites_fractional": [["O", 0.9435, 0.8128, 0.6611], ["Ta", 0.7903, 0.3224, 0.0707], ["N", 0.3528, 0.6277, 0.6929], ["O", 0.5305, 0.228, 0.4668], ["Ta", 0.2296, 0.4246, 0.1777], ["O", 0.483, 0.4195, 0.9124], ["N", 0.4455, 0.5954, 0.4422], ["Ta", 0.2135, 0.5182, 0.6977], ["O", 0.182, 0.0425, 0.3192], ["O", 0.8723, 0.751, 0.2587], ["Ta", 0.5861, 0.2127, 0.3067], ["O", 0.1351, 0.9769, 0.8367], ["O", 0.7521, 0.9782, 0.0693], ["O", 0.3858, 0.0342, 0.7802], ["O", 0.1298, 0.4538, 0.0593], ["Ta", 0.4621, 0.518, 0.6091], ["Ta", 0.0919, 0.5658, 0.3707], ["Ta", 0.9877, 0.7766, 0.1415], ["O", 0.0692, 0.6951, 0.0125], ["Ta", 0.3635, 0.2026, 0.0845], ["O", 0.9466, 0.298, 0.512], ["O", 0.9637, 0.9488, 0.1598], ["O", 0.7381, 0.3085, 0.3925], ["Nb", 0.2626, 0.929, 0.225], ["N", 0.5762, 0.1619, 0.7183], ["O", 0.4876, 0.8362, 0.79], ["O", 0.5357, 0.3709, 0.2908], ["O", 0.4626, 0.1666, 0.2121], ["O", 0.7596, 0.3434, 0.6621], ["O", 0.7067, 0.1946, 0.1906], ["O", 0.1436, 0.5774, 0.5385], ["O", 0.8921, 0.3958, 0.968], ["Ta", 0.2013, 0.6053, 0.9921], ["N", 0.5758, 0.6014, 0.7226], ["N", 0.3768, 0.3692, 0.1048], ["N", 0.7088, 0.2887, 0.901], ["O", 0.9051, 0.9656, 0.8409], ["O", 0.7888, 0.6431, 0.5723], ["O", 0.3054, 0.7091, 0.9146], ["O", 0.2241, 0.2446, 0.2032], ["Ta", 0.6994, 0.995, 0.4581], ["Ta", 0.8454, 0.0605, 0.1755], ["Nb", 0.0783, 0.7304, 0.5992], ["O", 0.8553, 0.3921, 0.2033], ["O", 0.0509, 0.6315, 0.2296], ["O", 0.1001, 0.3951, 0.6715], ["O", 0.2539, 0.5014, 0.3305], ["O", 0.4731, 0.1886, 0.9599], ["Ta", 0.0205, 0.9498, 0.7161], ["Ta", 0.3491, 0.652, 0.3], ["O", 0.1501, 0.8728, 0.6261], ["O", 0.6025, 0.943, 0.5988], ["O", 0.1939, 0.1829, 0.7104], ["O", 0.887, 0.1841, 0.0717], ["O", 0.8079, 0.0245, 0.3329], ["O", 0.101, 0.6508, 0.7357], ["O", 0.0833, 0.3865, 0.3116], ["Ta", 0.7895, 0.8946, 0.9259], ["Ta", 0.7345, 0.6393, 0.7234], ["O", 0.9941, 0.7111, 0.4504], ["O", 0.5164, 0.6314, 0.9712], ["O", 0.6574, 0.9778, 0.8601], ["Nb", 0.6309, 0.2647, 0.5904], ["O", 0.5978, 0.4448, 0.5165], ["O", 0.5021, 0.5839, 0.2199], ["O", 0.5247, 0.3687, 0.6975], ["O", 0.7328, 0.1273, 0.5449], ["Ta", 0.8266, 0.6955, 0.4096], ["O", 0.1503, 0.8397, 0.1634], ["O", 0.9515, 0.2511, 0.7654], ["O", 0.8706, 0.787, 0.023], ["O", 0.7446, 0.7689, 0.8237], ["O", 0.6461, 0.4284, 0.0853], ["O", 0.5842, 0.0425, 0.36], ["Ta", 0.5517, 0.2848, 0.8468], ["O", 0.3164, 0.023, 0.1118], ["Ta", 0.5485, 0.9939, 0.7415], ["O", 0.2239, 0.4994, 0.8597], ["Ta", 0.5008, 0.4961, 0.0645], ["O", 0.754, 0.8331, 0.4511], ["O", 0.2416, 0.1839, 0.9625], ["O", 0.9623, 0.1931, 0.2999], ["O", 0.8243, 0.5237, 0.7913], ["O", 0.1556, 0.2192, 0.4835], ["Ta", 0.8354, 0.3563, 0.8105], ["Ta", 0.246, 0.0948, 0.8287], ["Ta", 0.8894, 0.3533, 0.3621], ["Ta", 0.5724, 0.5127, 0.3654], ["O", 0.9236, 0.5144, 0.4027], ["Ta", 0.1221, 0.1992, 0.3302], ["O", 0.3791, 0.8174, 0.2663], ["O", 0.7107, 0.5965, 0.3461], ["O", 0.211, 0.7051, 0.3703], ["O", 0.3259, 0.4239, 0.6122], ["Ta", 0.4462, 0.6876, 0.8237], ["O", 0.9989, 0.0736, 0.623], ["Ta", 0.0508, 0.249, 0.6266], ["N", 0.2981, 0.5885, 0.1314]]}, "structure_after_r2scan": {"lattice_angstrom": [[11.877, 0.323, 0.287], [0.323, 11.49, 0.013], [0.287, 0.013, 11.363]], "sites_fractional": [["O", 0.9668, 0.831, 0.629], ["Ta", 0.7669, 0.329, 0.0881], ["N", 0.3569, 0.6234, 0.6996], ["O", 0.5358, 0.2245, 0.4727], ["Ta", 0.2295, 0.4231, 0.179], ["O", 0.4889, 0.4154, 0.9165], ["N", 0.4414, 0.5923, 0.4448], ["Ta", 0.2134, 0.5266, 0.6891], ["O", 0.1786, 0.0408, 0.3175], ["O", 0.8751, 0.737, 0.2487], ["Ta", 0.5592, 0.1966, 0.3053], ["O", 0.1367, 0.98, 0.828], ["O", 0.7488, 0.9786, 0.0558], ["O", 0.3879, 0.0386, 0.7764], ["O", 0.1374, 0.4597, 0.0618], ["Ta", 0.4634, 0.5112, 0.6153], ["Ta", 0.0826, 0.5618, 0.3711], ["Ta", 0.9865, 0.7791, 0.1327], ["O", 0.073, 0.6992, 0.0036], ["Ta", 0.3609, 0.1931, 0.0799], ["O", 0.9607, 0.3317, 0.5298], ["O", 0.955, 0.9468, 0.1485], ["O", 0.754, 0.3071, 0.4369], ["Nb", 0.2544, 0.9246, 0.2164], ["N", 0.5837, 0.158, 0.7198], ["O", 0.4873, 0.8373, 0.7899], ["O", 0.5435, 0.3653, 0.3004], ["O", 0.4362, 0.155, 0.2265], ["O", 0.7509, 0.3309, 0.6823], ["O", 0.6853, 0.1922, 0.1931], ["O", 0.1347, 0.5627, 0.5342], ["O", 0.8661, 0.4008, 0.9825], ["Ta", 0.2068, 0.6089, 0.9905], ["N", 0.5747, 0.5992, 0.7226], ["N", 0.3764, 0.3575, 0.1048], ["N", 0.7073, 0.2769, 0.9164], ["O", 0.9077, 0.957, 0.8249], ["O", 0.7892, 0.6377, 0.5696], ["O", 0.304, 0.7151, 0.9176], ["O", 0.2212, 0.2431, 0.1979], ["Ta", 0.7022, 0.9911, 0.4572], ["Ta", 0.8301, 0.0558, 0.1637], ["Nb", 0.1028, 0.7456, 0.5627], ["O", 0.8298, 0.3859, 0.2254], ["O", 0.0711, 0.6394, 0.2292], ["O", 0.1104, 0.4005, 0.6939], ["O", 0.2499, 0.5083, 0.3304], ["O", 0.4811, 0.1806, 0.9635], ["Ta", 0.0349, 0.9576, 0.7002], ["Ta", 0.3434, 0.6469, 0.3138], ["O", 0.1638, 0.8897, 0.6013], ["O", 0.5997, 0.9411, 0.5939], ["O", 0.1994, 0.1864, 0.7084], ["O", 0.8768, 0.1886, 0.0864], ["O", 0.8059, 0.0308, 0.327], ["O", 0.1265, 0.6802, 0.7105], ["O", 0.0902, 0.3909, 0.3088], ["Ta", 0.7939, 0.8889, 0.9106], ["Ta", 0.7299, 0.6308, 0.7215], ["O", 0.9903, 0.7042, 0.4446], ["O", 0.5046, 0.6297, 0.9705], ["O", 0.6583, 0.9669, 0.8528], ["Nb", 0.6407, 0.2672, 0.5849], ["O", 0.6008, 0.4473, 0.5143], ["O", 0.4947, 0.5858, 0.226], ["O", 0.5246, 0.3634, 0.6978], ["O", 0.7353, 0.1159, 0.548], ["Ta", 0.8272, 0.6857, 0.4043], ["O", 0.1446, 0.8441, 0.1574], ["O", 0.9579, 0.2566, 0.7769], ["O", 0.8748, 0.7876, 0.0153], ["O", 0.7537, 0.7599, 0.8155], ["O", 0.6305, 0.4332, 0.0967], ["O", 0.587, 0.0335, 0.3589], ["Ta", 0.5616, 0.2762, 0.851], ["O", 0.317, 0.0149, 0.1025], ["Ta", 0.5496, 0.995, 0.7408], ["O", 0.2203, 0.5115, 0.8562], ["Ta", 0.4796, 0.4974, 0.066], ["O", 0.7665, 0.8331, 0.449], ["O", 0.2481, 0.1849, 0.9599], ["O", 0.9699, 0.2026, 0.3233], ["O", 0.8178, 0.5142, 0.7909], ["O", 0.1617, 0.2293, 0.4842], ["Ta", 0.8299, 0.3498, 0.8239], ["Ta", 0.2454, 0.0926, 0.8253], ["Ta", 0.8888, 0.35, 0.3769], ["Ta", 0.5737, 0.5141, 0.3603], ["O", 0.9198, 0.5187, 0.3894], ["Ta", 0.1263, 0.2016, 0.334], ["O", 0.3627, 0.8073, 0.2635], ["O", 0.7029, 0.6043, 0.3498], ["O", 0.2097, 0.716, 0.4053], ["O", 0.3288, 0.4284, 0.6058], ["Ta", 0.4465, 0.6909, 0.8224], ["O", 0.0096, 0.0923, 0.6201], ["Ta", 0.06, 0.2628, 0.6361], ["N", 0.3103, 0.5771, 0.1256]]}, "run_times": ["r²SCAN and HSE06 on the channel in our DFT code, 2 runs (3 to 12 atoms): 24 to 45 s each on 16 vCPUs (AMD EPYC, Intel Xeon).", "melt, quench and vibrations of the glass with PET-MAD, 6 runs (98 atoms): 1,876 to 2,404 s each on 4 vCPUs (AMD EPYC).", "r²SCAN relaxation of the glass in our DFT code, 6 runs (98 atoms): 237 to 510 s each on 16 vCPUs (AMD EPYC, Intel Xeon).", "levels of the glass in our DFT code, once with HSE06 and twice with dielectric-dependent PBE0, 6 runs (98 atoms): 251 to 741 s each on 16 vCPUs (AMD EPYC, Intel Xeon).", "melt and quench of the film with PET-MAD, 16 runs (130 atoms): 997 to 2,521 s each on 4 vCPUs (AMD EPYC, Intel Xeon).", "relaxation of the sheet on the film with PET-MAD and D3, 16 runs (166 atoms): 310 to 931 s each on 4 vCPUs (AMD EPYC, Intel Xeon).", "r²SCAN+rVV10 relaxation of the stack in our DFT code, 16 runs (166 atoms): 125 to 437 s each on 16 vCPUs (AMD EPYC, Intel Xeon)."]}